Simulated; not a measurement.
{"formula": "MnAu6Zn12", "space_group": "R-3", "property": "electric field gradients and quadrupole couplings", "method": {"name": "r²SCAN", "program": "dft", "known_error": "These runs use the DFT code's usual PAW data, as the ground state did."}, "notes": ["The gradients are for atoms at rest. Vzz is the tensor's principal value of largest size. A coupling is the size of eQVzz/h, for the isotope's tabulated quadrupole moment Q (Stone, IAEA, INDC(NDS)-0833, 2021). A site's number counts its element's sites in the structure's order.", "Spin–orbit coupling is left out, which can move the gradients at and beside Au. In our tests it moved some heavy elements' by next to nothing, and Bi's in Bi₂Se₃ by over half.", "The gradients are those of the magnetic state, whose order, uneven filling of the orbitals or slight distortion can give a site a gradient or an asymmetry that the structure's symmetry forbids. Where it makes a site's atoms differ, the largest is given. An NQR line leaves out the hyperfine field of that order, which would split it.", "The remaining notes are on the crystal's structure and ground state.", "r²SCAN can give a metal moments that are too large, or that the real one lacks, and can choose the wrong order."], "caution": "Some of these results are doubtful; see the notes after them.", "structure": {"cell": {"a": 9.417, "c": 11.589}, "sites": [["Mn", "3a", 0, 0, 0], ["Au", "18f", 0.0168, 0.4233, 0.7151], ["Zn", "18f", 0.0479, 0.1819, 0.8104], ["Zn", "18f", 0.0544, 0.849, 0.4105]], "relaxed_in": "r²SCAN", "starting_structure": "a calculated one from the Alexandria database"}, "values": {"sites": {"Mn": {"Vzz_1e21_V_per_m2": 1.08, "asymmetry": 0.0, "isotope": "55Mn", "quadrupole_coupling_size_MHz": 8.63, "highest_NQR_line_MHz": 2.59}, "Au": {"Vzz_1e21_V_per_m2": 14.8, "asymmetry": 0.54, "Vzz_axis": "at 85° to its shortest bond (to Zn)", "isotope": "197Au", "quadrupole_coupling_size_MHz": 196, "highest_NQR_line_MHz": 103}, "Zn1": {"Vzz_1e21_V_per_m2": -4.59, "asymmetry": 0.22, "isotope": "67Zn", "quadrupole_coupling_size_MHz": 13.5, "highest_NQR_line_MHz": 4.02}, "Zn2": {"Vzz_1e21_V_per_m2": 5.22, "asymmetry": 0.94, "isotope": "67Zn", "quadrupole_coupling_size_MHz": 15.4, "highest_NQR_line_MHz": 4.11}}}, "ground_state": {"method": "r²SCAN", "program": "dft", "energy_above_hull_meV_per_atom": 29, "magnetic_order": "ferromagnetic"}, "notes_on_the_results": {"notes": ["By Löwdin's projections in the DFT code, Au's d orbitals hold 9.76 electrons, and dxy + dx²−y² − (dxz + dyz)/2 − dz² is −0.04, with z along the axis of Vzz. These counts move charge from anions to cations, so they compare only between sites with like neighbours, and to about 0.03 electron. A positive imbalance makes Vzz more positive, but uneven p orbitals, which aren't counted, often outweigh it.", "The gradient at Au is less sure than the known error says. Those of linear gold(I) were 11 to 38% too small, and those of square-planar gold(III) up to 1.9 mm/s off, most of all where the measured one is near zero.", "At Mn, Zn1 and Zn2, a coarser mesh of k-points may change the gradient by up to a quarter, or by 0.04 × 10²¹ V/m² where it is small.", "Where the asymmetry is near 1, Vzz's sign and axis say little."]}, "run_times": {"this_property": ["r²SCAN single point with electric field gradients (19 atoms, 686 k-points, spin-polarised): 3.2 min on 16 vCPUs (Intel Xeon).", "r²SCAN single point with electric field gradients on a coarser k-mesh as a check (19 atoms, 324 k-points, spin-polarised): 50 s on 16 vCPUs (Intel Xeon).", "r²SCAN single point (19 atoms, 432 k-points, spin-polarised): 1.8 min on 16 vCPUs (AMD EPYC).", "Together these used 92 vCPU-minutes."]}}